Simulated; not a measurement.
{"formula": "RuGe", "space_group": "P2_13", "property": "point defect", "of": {"defect": "Ru vacancy"}, "method": {"name": "HSE06 supercell at one k-point, with the atoms held where r²SCAN left them after a search in PBEsol, and corrected for its size", "program": "VASP 6.6.1, with our DFT code for the band gap and the permittivities, and pydefect 0.10.1 for the correction", "known_error": "This sort of defect wasn't checked systematically, but donors' levels deeper than 0.1 eV were 0.3 eV from measured ones on average, and anion vacancies' 0.5 eV."}, "notes": ["Charges from +2 to −2 were calculated, in a supercell of 64 atoms whose images lie 9.7 Å apart. There, at one mean-value k-point, away from Γ, VASP relaxed eight defect structures with PBEsol, and then, with r²SCAN, the best at each charge that the defect held. A relaxation stops, often at its first step in the second functional, once it is predicted to gain under 4 meV more in the first or 8 meV in the second, and that gain is counted. One that runs out of steps may have up to 50 meV left. The size correction (after Kumagai and Oba) uses a static permittivity of 54, from our DFT code's perturbation theory with r²SCAN. That functional gives this crystal a direct gap of only 0.29 eV, so the permittivity is a rough one, from a coarse k-mesh that avoids the points of high symmetry.", "This method can miss carriers that trap themselves on low-spin Co in its oxides, so it may miss one on Ru here, and a shallow level may in truth be deep.", "A shallow level's depth isn't the hybrid's own, since the model takes its mass and permittivity from the study in r²SCAN.", "The remaining notes are on the crystal's structure and ground state.", "In an intermetallic compound, boride, carbide or silicide of a transition metal, the gap in r²SCAN can be too wide as well as too narrow."], "caution": "Some of these results are doubtful; see the notes after them.", "values": {"host_band_gap_eV": 0.61, "stable_charges": [0, -1, -2], "transition_levels": [{"charges": "0/-1", "above_valence_band_eV": 0.0, "below_conduction_band_eV": 0.61, "kind": "shallow acceptor"}, {"charges": "-1/-2", "above_valence_band_eV": 0.03, "below_conduction_band_eV": 0.58, "kind": "shallow acceptor"}]}, "structure": {"cell": {"a": 4.854}, "sites": [["Ru", "4a", 0.3727, 0.3727, 0.3727], ["Ge", "4a", 0.6639, 0.6639, 0.6639]], "relaxed_in": "r²SCAN", "starting_structure": "a calculated one from the Materials Project"}, "ground_state": {"method": "r²SCAN", "program": "our DFT code", "energy_above_hull_meV_per_atom": 7, "magnetic_order": "none"}, "notes_on_the_results": {"notes": ["VASP then ran HSE06 on two of the defect's structures and on the perfect cell, with the atoms held. Those are the states that were stable in r²SCAN or might become so, and the hybrid hasn't tested any other charge. The valence-band top is the perfect cell's highest level, moved by r²SCAN's step from its k-point to the true top, and the gap of 0.6 eV is HSE06's by our DFT code.", "As the Fermi level rises through the gap, the defect's charge goes from 0 to −1, then −2. (0/−1) is shallow: no deeper state of its hole was found, and a hydrogen-like model with a calculated band mass of 1.7 free-electron masses binds it by under 0.01 eV. (−1/−2) is shallow: no deeper state of its hole was found, and a hydrogen-like model with a calculated band mass of 1.7 free-electron masses binds it by roughly 0.031 eV. No positive state was found to be stable in the gap.", "Counting from the valence-band top, the study from r²SCAN's energies, in the same gap, has (0/−1) shallow, under 0.01 eV from the valence-band top by a hydrogen-like model; (−1/−2) shallow, about 0.031 eV from the valence-band top by a hydrogen-like model.", "At a charge of −2, its 7 nearest Ge (at first 2.45 to 2.80 Å away) move about 0.1 Å inwards, and its 6 nearest Ru (at first 2.97 Å away) move by under 0.05 Å on average.", "In HSE06 some of the charge is in a band at a charge of −1, so that state is left out.", "These further numbers aren't settled. A state at a charge of −1 isn't counted, since some of the charge is in a band. If it is counted, then by HSE06's own states, at −1 and −2, (−1/−2) lies 0.17 eV above the valence-band top. The energy of so spread a hole depends on the cell. At its one k-point, the perfect crystal's highest filled level lies 0.09 eV below the valence-band top, and the hole gains up to 0.14 eV by exchange with itself.", "The remaining notes are on the crystal's structure and ground state.", "Learned potentials relaxed some other structures of this formula and put them higher, and DFT didn't calculate them, so one may still be lower."]}, "run_times": {"this_property": ["Our DFT code, r²SCAN single point (8 atoms, 5×5×5 k-mesh): 4 s on 4 vCPUs (AMD EPYC 9R45).", "Our DFT code, HSE06 single point with band energies, 4 runs (8 atoms, 128 k-points): from 33 s (bands at 2 k-points) to 2.5 min (bands at 15 k-points) on 16 vCPUs (AMD EPYC), summing to 7.3 min.", "Our DFT code, r²SCAN single point with band energies (8 atoms, 250 k-points, bands at 4 k-points): 8 s on 4 vCPUs (AMD EPYC).", "Our DFT code, r²SCAN DFPT permittivity and Born charges with their ground state (8 atoms, 5×5×5 k-mesh): 4.9 min on 4 vCPUs (AMD EPYC).", "Our DFT code, r²SCAN DFPT Γ-point phonons with their ground state (8 atoms, 5×5×5 k-mesh): 17 min on 4 vCPUs (AMD EPYC).", "pydefect, finite-size charge corrections, 9 runs: 2 to 3 s each on 4 vCPUs, summing to 22 s.", "Its runs, timed or not, include those on the perfect crystal, and the semilocal search for the defect's structures."]}}